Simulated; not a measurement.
{"series": "Core levels of the products of the adsorption of the hydrides of Ge, As, Se and Br on bare monoclinic HfO₂(-111)", "what_changes": "the element", "about": "These values are gathered from the members' own records, and the series may have further members that aren't given here. A pair of members is compared in the methods that have both. The methods disagree on it if two put it in opposite orders, each by more than any stated margin, and it's otherwise too close to tell if one is within that margin. Signs are counted likewise. A percentage is null where the mean size is within the margin. Agreement between methods doesn't show that they're right.", "quantities": [{"quantity": "shift of the named atom's line from the free molecule's, in eV", "methods_and_checks": ["Plane-wave PAW DFT in VASP 6.6.1, as the difference of total energies with and without a core hole, corrected on a surface for the hole's periodic images. Each functional takes the same structure, which r²SCAN+rVV10 in our DFT code relaxed, mostly from a learned potential's proposal. Each element's binding energies are tied to one measured line, so the functionals' agreement on their size shows little, and it's their changes between members that test them. The runs have a frozen core, and on our test molecules r²SCAN's 2p shifts of Al, Si, P and S were on average 6 to 7% larger than all-electron PySCF's, by up to 0.6 eV, and some metals' were off by as large a share or more. A small shift whose initial- and final-state parts nearly cancel can be off by a larger one. A member with unlike atoms of an element gives the sort that its note names. Unless the quantity names an element, that atom can be of another element from one member to the next, as the one that binds comes first. Outside metals each face has its own zero, its vacuum level, so a change of binding energy between faces includes that of their potentials, and spectra wouldn't show it as it stands. Members can differ in their site and coverage, and their own records have the known errors."], "members": [{"member": "H2Se", "note": "3d5/2 of Se in HSe, bonded to H, and to 2 Hf of the surface; counted from free H2Se's Se bonded to 2 H; its sort is unchecked against measurements", "r²SCAN": -2.97, "HSE06": -2.93, "PBEsol": -2.88}, {"member": "HBr", "note": "3d5/2 of Br, bonded to Hf of the surface; counted from free HBr's Br bonded to H; its sort is unchecked against measurements", "r²SCAN": -3.65, "HSE06": -3.65, "PBEsol": -3.58}], "agreement": {"margin": 0.1, "all methods": {"on_each_member's_sign": {"agree": 2, "disagree": 0}, "on_each_pair's_order": {"agree": 1, "disagree": 0}}, "HSE06 against r²SCAN": {"on_each_member's_sign": {"agree": 2, "disagree": 0}, "on_each_pair's_order": {"agree": 1, "disagree": 0}, "mean_difference": 0.02, "mean_absolute_difference_as_percent_of_the_mean_size": 0.6, "mean_absolute_difference_in_changes_between_members_as_percent_of_their_mean_size": 5.9}, "PBEsol against r²SCAN": {"on_each_member's_sign": {"agree": 2, "disagree": 0}, "on_each_pair's_order": {"agree": 1, "disagree": 0}, "mean_difference": 0.08, "mean_absolute_difference_as_percent_of_the_mean_size": 2.4, "mean_absolute_difference_in_changes_between_members_as_percent_of_their_mean_size": 2.9}}}, {"quantity": "shift from the substrate's own line, of a surface atom that the species has changed, in eV", "methods_and_checks": ["Plane-wave PAW DFT in VASP 6.6.1, as the difference of total energies with and without a core hole, corrected on a surface for the hole's periodic images. Each functional takes the same structure, which r²SCAN+rVV10 in our DFT code relaxed, mostly from a learned potential's proposal. Each element's binding energies are tied to one measured line, so the functionals' agreement on their size shows little, and it's their changes between members that test them. The runs have a frozen core, and on our test molecules r²SCAN's 2p shifts of Al, Si, P and S were on average 6 to 7% larger than all-electron PySCF's, by up to 0.6 eV, and some metals' were off by as large a share or more. A small shift whose initial- and final-state parts nearly cancel can be off by a larger one. A member with unlike atoms of an element gives the sort that its note names. Unless the quantity names an element, that atom can be of another element from one member to the next, as the one that binds comes first. Outside metals each face has its own zero, its vacuum level, so a change of binding energy between faces includes that of their potentials, and spectra wouldn't show it as it stands. Members can differ in their site and coverage, and their own records have the known errors."], "members": [{"member": "H2Se", "note": "4f7/2 of surface Hf bonded to 6 O, and to Se of the species; its sort is unchecked against measurements", "r²SCAN": 0.0, "HSE06": 0.01, "PBEsol": 0.01}, {"member": "HBr", "note": "4f7/2 of surface Hf bonded to 6 O, and to Br of the species; its sort is unchecked against measurements", "r²SCAN": 0.08, "HSE06": 0.09, "PBEsol": 0.07}], "agreement": {"margin": 0.1, "all methods": {"on_each_member's_sign": {"agree": 0, "disagree": 0, "too_close_to_tell": 2}, "on_each_pair's_order": {"agree": 0, "disagree": 0, "too_close_to_tell": 1}}, "HSE06 against r²SCAN": {"on_each_member's_sign": {"agree": 0, "disagree": 0, "too_close_to_tell": 2}, "on_each_pair's_order": {"agree": 0, "disagree": 0, "too_close_to_tell": 1}, "mean_difference": 0.01, "mean_absolute_difference_as_percent_of_the_mean_size": null, "mean_absolute_difference_in_changes_between_members_as_percent_of_their_mean_size": null}, "PBEsol against r²SCAN": {"on_each_member's_sign": {"agree": 0, "disagree": 0, "too_close_to_tell": 2}, "on_each_pair's_order": {"agree": 0, "disagree": 0, "too_close_to_tell": 1}, "mean_difference": 0.0, "mean_absolute_difference_as_percent_of_the_mean_size": null, "mean_absolute_difference_in_changes_between_members_as_percent_of_their_mean_size": null}}}]}